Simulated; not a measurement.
{"formula": "RhSnS", "space_group": "P2_1/c", "property": "point defect", "of": {"defect": "Cl on S's site"}, "method": {"name": "DD-RSH-CAM supercell at one k-point, with the atoms held where r²SCAN left them after a search in PBEsol, and corrected for its size", "program": "VASP 6.6.1, with our DFT code for the band gap and the permittivities, and pydefect 0.10.1 for the correction", "known_error": "Seventeen donors' levels were 0.19 eV from measured ones on average, but the six deeper than 0.1 eV were 0.4 off and the worst 1.7."}, "notes": ["Charges from +1 to −1 were calculated, in a supercell of 72 atoms whose images lie 11.7 Å apart. There, at one mean-value k-point, away from Γ, VASP relaxed ten defect structures with PBEsol, and then, with r²SCAN, the best at each charge that the defect held. A relaxation stops, often at its first step in the second functional, once it is predicted to gain under 4 meV more in the first or 8 meV in the second, and that gain is counted. One that runs out of steps may have up to 50 meV left. The size correction (after Kumagai and Oba) uses a static permittivity of 30 to 41 by axis."], "caution": "Some of these results are doubtful; see the notes after them.", "structure": {"cell": {"a": 6.234, "b": 6.208, "c": 6.264, "beta": 111.93}, "sites": [["Rh", "4e", 0.2024, 0.0128, 0.1945], ["Sn", "4e", 0.3516, 0.6319, 0.1272], ["S", "4e", 0.1499, 0.1313, 0.8186]], "relaxed_in": "r²SCAN", "starting_structure": "a calculated one from the Alexandria database"}, "values": {"host_band_gap_eV": 0.31, "stable_charges": [0], "further_charges_may_be_stable": true, "transition_levels": []}, "ground_state": {"method": "r²SCAN", "program": "our DFT code", "energy_above_hull_meV_per_atom": 0, "magnetic_order": "none"}, "notes_on_the_results": {"notes": ["VASP then ran DD-RSH-CAM on two of the defect's structures and on the perfect cell, with the atoms held. Those are the states that were stable in r²SCAN or might become so, and the hybrid hasn't tested any other charge. The valence-band top is the perfect cell's highest level, moved by r²SCAN's step from its k-point to the true top, and the gap of 0.3 eV is DD-RSH-CAM's by our DFT code. These values leave out spin–orbit coupling, which hardly changes the ground state's gap. DD-RSH-CAM's share of exact exchange falls from 100% at short range to 4% at long range, which is the inverse of the crystal's electronic permittivity, and is half way between at 0.4 Å. Where a band edge is made of d levels whose shell isn't full, DD-RSH-CAM's gap can be far too wide: by 1 to 3 eV in the monoxides from MnO to NiO (Liu et al., 2020, J. Phys.: Condens. Matter 32, 015502). In our tests it is 0.7 eV too wide in TiO₂, whose shell is empty, and in LiCoO₂, whose cobalt has no moment, it is 6.5 eV where HSE06 gives 4.2.", "The defect is neutral at every Fermi level, with no level found in the gap. No positive state was found to be stable in the gap (though the crossing (+1/0) lies only 0.02 eV inside the valence band). No negative state was found to be stable in the gap.", "Counting from the valence-band top, the study from r²SCAN's energies, in HSE06's gap of 0.6 eV, has (+1/0) at 0.22 eV. That puts (+1/0) 0.33 eV below HSE06's conduction-band bottom.", "At a charge of 0, with one unpaired electron and 54% of the atoms' spin on two Rh and one S, it has 3 Rh at 2.48 to 2.52 Å and 1 Sn at 2.71 Å, where S had 3 Rh at 2.34 to 2.41 Å and 1 Sn at 2.61 Å.", "At a charge of −1 the extra electrons spread widely from each of the search's usual starting structures that settled in PBEsol, whose conduction band lies too low. So four distorted starting structures were relaxed again at a k-point where that band lies 0.15 eV higher. The lowest structure that kept those electrons localised gave no such state back at the usual k-point, with its atoms held. A DX centre isn't ruled out.", "In our runs such a defect very seldom keeps an odd electron at every Fermi level, so another stable charge and its level may well have been missed. Only the nearest neighbours are listed, so longer bonds may be left out.", "The remaining notes are on the crystal's structure and ground state.", "In r²SCAN, a gap as narrow as this crystal's is often half the real one, or less."]}, "run_times": {"this_property": ["Our DFT code, r²SCAN DFPT permittivity and Born charges with their ground state (12 atoms, 180 k-points, 8×8×8 k-mesh for the density and further k-points of its own for the field's response): 3.3 min on 16 vCPUs (Intel Xeon).", "Our DFT code, RPA@r²SCAN dielectric matrix at one q-point with its ground state (12 atoms, 4 k-points, 938 empty bands, 150 eV screening cutoff): 35 s on 16 vCPUs (Intel Xeon).", "Our DFT code, DD-RSH-CAM single point, 2 runs (12 atoms, 72 k-points): 2.2 to 3.2 min each on 16 vCPUs (Intel Xeon).", "Our DFT code, DD-RSH-CAM's screened stand-in single point with band energies, 2 runs (12 atoms, 72 k-points): 2.9 min (bands at 5 k-points) and 6.5 min (bands at 7 k-points) on 16 vCPUs (Intel Xeon).", "Our DFT code, r²SCAN single point (12 atoms, 40 k-points): 14 s on 4 vCPUs (Intel Xeon Platinum 8175M).", "Our DFT code, HSE06 single point with band energies, 2 runs (12 atoms, 72 k-points): 3.5 min (bands at 5 k-points) and 3.7 min (bands at 7 k-points) on 16 vCPUs.", "Our DFT code, HSE06 single point (12 atoms, 72 k-points): 1.9 min on 16 vCPUs (AMD EPYC).", "Our DFT code, r²SCAN single point with band energies (12 atoms, 90 k-points, bands at 4 k-points): 6 s on 16 vCPUs (AMD EPYC).", "Our DFT code, r²SCAN DFPT Γ-point phonons, permittivity and Born charges with their ground state (12 atoms, 180 k-points, 8×8×8 k-mesh for the density and further k-points of its own for the field's response): 4.0 min on 16 vCPUs (AMD EPYC).", "pydefect, finite-size charge corrections, 12 runs: 2 s each on 4 vCPUs, summing to 24 s.", "Its runs, timed or not, include those on the perfect crystal, and the semilocal search for the defect's structures."]}}